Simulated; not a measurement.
{"formula": "C5H9N5S", "space_group": "P2_1/c", "property": "refractive index and optical absorption", "method": {"name": "r²SCAN+rVV10 by independent particles, moved to HSE06's gap, without excitons, local fields, phonons or spin–orbit coupling", "program": "dft", "known_error": "In our tests on three crystals of molecules or rare-gas atoms the refractive index was 6 to 9% too high, partly because their relaxed cells are denser than the measured ones."}, "notes": ["Local fields, which are strong in a molecule or a molecular ion, would lower the index most along its bonds, and can halve the birefringence.", "The onsets rest on HSE06's gap, which is too narrow in such crystals, and leave out excitons, which lower a real edge and so take back much of that error, or reverse it. In our two tests, that gap lay 0.3 and 0.4 eV above the measured edge of absorption.", "The remaining notes are on the crystal's structure and ground state.", "In a crystal of molecules, the gap in r²SCAN+rVV10 was typically 35 to 45% narrower than by G₀W₀ in our tests."], "structure": {"cell": {"a": 7.727, "b": 8.793, "c": 12.399, "beta": 123.71}, "sites": [["C", "4e", 0.0233, 0.2347, 0.0248], ["C", "4e", 0.0281, 0.5596, 0.3628], ["C", "4e", 0.1911, 0.7458, 0.0611], ["C", "4e", 0.3177, 0.6634, 0.5381], ["C", "4e", 0.3409, 0.56, 0.8404], ["H", "4e", 0.1114, 0.129, 0.4301], ["H", "4e", 0.2298, 0.6595, 0.2257], ["H", "4e", 0.2601, 0.534, 0.1399], ["H", "4e", 0.304, 0.2332, 0.557], ["H", "4e", 0.3756, 0.5767, 0.7673], ["H", "4e", 0.4025, 0.0491, 0.3876], ["H", "4e", 0.4068, 0.6513, 0.9117], ["H", "4e", 0.3899, 0.0918, 0.8981], ["H", "4e", 0.4049, 0.2355, 0.8041], ["N", "4e", 0.1072, 0.1362, 0.1254], ["N", "4e", 0.1639, 0.182, 0.5156], ["N", "4e", 0.2348, 0.5663, 0.4364], ["N", "4e", 0.2859, 0.6448, 0.169], ["N", "4e", 0.4731, 0.1723, 0.8861], ["S", "4e", 0.065, 0.5703, 0.7667]], "relaxed_in": "r²SCAN+rVV10", "starting_structure": "a measured one from the Crystallography Open Database"}, "values": {"refractive_index_at_long_wavelengths": 1.84, "electronic_permittivity": 3.39, "refractive_index_at_589_nm": 1.89, "refractive_index_at_589_nm_by_polarisation": {"along b": 1.8, "along c": 1.81, "perpendicular to the bc plane": 2.04}, "birefringence_at_long_wavelengths": 0.214, "birefringence_at_589_nm": 0.243, "abbe_number": 24, "onset_of_direct_absorption_at_1_per_μm_eV": 4.51, "onset_above_band_gap_eV": 0.05, "onset_of_direct_absorption_at_10_per_μm_eV": 4.63, "direct_absorption_at_589_nm_per_μm": 0, "efficiency_of_an_ideal_solar_cell_0.5_μm_thick_by_direct_absorption_percent": 0.0}, "ground_state": {"method": "r²SCAN+rVV10", "program": "dft", "energy_above_hull_meV_per_atom": 107, "magnetic_order": "none"}, "notes_on_the_results": {"notes": ["Every transition is moved up by 0.83 eV, which makes the least direct gap 4.47 eV, as in HSE06. That is also its band gap, to within 0.02 eV.", "The transition across r²SCAN+rVV10's least direct gap, at Γ, is forbidden or nearly so: its Kane energy 2|p|²/m is under 0.01 eV. The first transition at that point whose mean Kane energy is 1 eV or more lies 0.20 eV higher.", "Some polarisation reaches 1 per μm at 4.49 eV, and at 4.66 eV all of them do, a spread of 0.17 eV. The first polarisation lies nearly perpendicular to the bc plane and the last at 3° from c, 86° apart.", "Up to 11 eV, the mean ε₂, smoothed by 0.1 eV, has peaks of 4.4 at 5.2 eV, 6.9 at 6.1 eV, 1.7 at 8.5 eV and 3.3 at 9.4 eV."]}, "run_times": {"this_property": ["HSE06 single point with band energies (80 atoms, 12 k-points, bands at 7 k-points): 41 s on 32 vCPUs (Intel Xeon).", "r²SCAN+rVV10 single point with independent-particle optics (80 atoms, 24 k-points, 12-point k-mesh for the optics, 299 bands, k·p interpolation between the k-points): 85 s on 16 vCPUs (Intel Xeon).", "r²SCAN+rVV10 single point with independent-particle optics (80 atoms, 24 k-points, 1 k-point for the optics, 116 empty bands): 44 s on 16 vCPUs (Intel Xeon).", "Together these used 56 vCPU-minutes."]}}